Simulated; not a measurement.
{"property": "hyperfine couplings of a paramagnetic defect, as ESR and ENDOR would see them", "host": "wurtzite AlN", "formula": "AlN", "defect": "C on a site of N next to Mg on a site of Al", "symbol": "C_N–Mg_Al", "charge": 1, "spin_S": "1/2", "method": "Every coupling is calculated by DFT, and not measured, in the plane-wave PAW program VASP 6.6.1 (a patched build), with the tensors as in Szász, Hornos, Marsman and Gali (Phys. Rev. B 88, 075202). Each is under its method's name: the screened hybrid HSE06; DD-PBE0, an unscreened hybrid with a share of 1/ε∞ = 0.236 of exact exchange (with ε∞ from r²SCAN in our DFT code); the meta-GGA r²SCAN; or the GGA PBEsol. With less exact exchange a trapped carrier tends to spread further. The cell has 160 sites, on r²SCAN's lattice from our DFT code, with the Γ point alone, a cutoff of 405 eV and the PAW files Al_GW, C, Mg_pv and N. The starting structure and the spin came from an earlier search over sites, shapes and spins, in r²SCAN and HSE06 in our DFT code. HSE06 relaxed it at that spin, aiming at forces under 0.05 eV/Å. Each method was then made self-consistent at that one structure and spin, from HSE06's orbitals. To show the one k-point's error, which is probably smaller in the hybrids, PBEsol was also run on a 2×2×2 Monkhorst–Pack mesh. The contact term includes VASP's perturbative term for the core's polarisation at C and N, which VASP finds with a GGA's potential in every method. It leaves out the frozen core's polarisation at Al and Mg. The calculation is scalar-relativistic, with no spin–orbit coupling, and so has no g shift and no orbital term. It has no vibrations either. Nuclear spins, moments and abundances are from EasySpin's table, after Stone (IAEA INDC(NDS)-0658 and 0650).", "lab_check": "For nuclei other than transition-metal guests' own, the method passed its check against 73 measured couplings of 45 centres: HSE06's median error in a coupling's size was 7%, with 65 within 30%. DD-PBE0's was 7%, r²SCAN's 10% and PBEsol's 19%. HSE06's median error in 16 measured quadrupole couplings' sizes was 8%, and 58 of 71 centres had the point group of their source's model. Signs weren't checked, and many of the measured values were read from abstracts or from others' tables. Another 8 measured centres have no finished calculation.", "known_error": "In tests in HSE06 on a few centres, the largest coupling of the atom with the most spin changed by up to 7% in a cell twice as large (5 centres, in SiC, AlN, Si₃N₄ and HfO₂), by up to 3% with a higher cutoff and finer grids (9 centres), and by under 1% when relaxed further (10). In the first two of those tests, weaker couplings changed by up to 11% and 6%. All of those were at the Γ point. For five more centres in smaller cells of InGaZnO₄, In₂O₃ and ZnO, three of them at a mean-value point, the higher cutoff and finer grids changed none by over 4%. In narrower gaps the spin reaches further, and the errors are larger: for Se⁺ in Si, in PBEsol, 512 sites on a mesh changed the nearest Si's coupling by about 20%, and a weaker one by over a factor of two. Each PAW file was tested on a few small radicals or free ions, against all-electron X2C in PySCF in the same functional, with the coupling's operator by our own code. Each isotope below has VASP's error in a for the worst test with s-like spin, and for the worst with pure p or d spin, whose a comes from polarisation alone, where there was such a test. Those errors are percentages of the all-electron HSE06 value, and a positive one lies on the side away from zero. With p or d spin, much of r²SCAN's and PBEsol's difference from HSE06 in a is this error in the core's treatment, so b and the atoms' spins compare the functionals more fairly. The field gradients weren't tested in that way. Quadrupole couplings of B, Zn, Ga, Ge and In may be somewhat off. Searching 61 defects again, with three times the random moves, found a lower state at 7 of their 183 stable charges (4%).", "definitions": "Couplings are for H = S·A·I, with the state's whole spin S, and include the sign of the isotope's magnetic moment. The isotropic part a is the contact term. The axial part b is half of the dipolar principal value of largest size, so an axial tensor has a + 2b along its axis and a − b across it. At g = 2, 28.0 MHz splits a line by 1 mT. Vzz is the electric field gradient's principal value of largest size, and η is |Vxx − Vyy|/|Vzz|. In the methods other than HSE06, b and Vzz are from the principal values whose axes lie nearest to HSE06's. An atom's spin is the net spin, in electrons, of all the space that is nearer to it than to any other atom, so a vacancy's is shared among its neighbours. The parts by angular momentum are those within its PAW sphere, which misses much of a diffuse orbital and can take in some of a neighbour's. Places are in Å from the defect's middle. They and the axes are in the Cartesian frame of the primitive cell below. A small v is a vacancy.", "notes": ["In the search this charge was never the lowest, at any Fermi level in the gap, so it would be seen only out of equilibrium, as after light or irradiation.", "Another state, with S = 3/2, was relaxed too, and in HSE06 lies 0.13 eV above this one.", "The quadrupole coupling of Al may be somewhat too small, through its PAW file."], "structure_in_HSE06": {"in_words": "One C lies 0.71 Å from a 4-fold site of N, with 1 N at 1.59 Å, 3 Al at 1.93 to 2.25 Å and 1 Mg at 2.37 Å. One Mg lies on a 4-fold site of Al, with 3 N at 1.99 to 2.05 Å and 1 C at 2.37 Å. Those two atoms are 2.37 Å apart. Of the host's other atoms, these have drawn together: Al–N from 3.08 to 2.28 Å. Of the host's other atoms, these have drawn apart: Al–N from 1.90 to 3.32 Å.", "atoms_as_element_x_y_z_spin": ["C -1.00 -0.38 -0.50 0.66", "Mg 1.00 0.38 0.50 0.04", "N -1.81 0.16 -1.76 0.08", "Al -2.28 0.48 0.68 0.01", "Al -0.29 -0.69 -2.30 0.00", "N 1.01 2.28 -0.08 0.03", "N 2.66 -0.60 -0.09 0.00", "N 1.00 0.34 2.55 0.00", "Al -0.57 -2.36 0.48 0.04", "Al -2.05 0.34 -5.07 0.00"]}, "spin_on_all_atoms_by_element": {"HSE06": {"Al": 0.09, "C": 0.66, "Mg": 0.04, "N": 0.21}, "DD-PBE0": {"Al": 0.09, "C": 0.66, "Mg": 0.04, "N": 0.21}, "r²SCAN": {"Al": 0.08, "C": 0.66, "Mg": 0.04, "N": 0.22}, "PBEsol": {"Al": 0.1, "C": 0.6, "Mg": 0.04, "N": 0.26}, "PBEsol on the mesh": {"Al": 0.1, "C": 0.6, "Mg": 0.04, "N": 0.26}}, "isotopes": {"¹³C": {"I": "1/2", "γ/2π_MHz/T": 10.708, "natural_abundance_percent": 1.07, "tests_on_radicals": {"with s-like spin": {"all_electron_a_in_HSE06_MHz": 288, "VASP's_error_percent": {"HSE06": 1, "r²SCAN": 9, "PBEsol": 5}}, "with pure p spin": {"all_electron_a_in_HSE06_MHz": 83.2, "VASP's_error_percent": {"HSE06": 5, "r²SCAN": 40, "PBEsol": 19}}, "VASP's_error_in_b_in_HSE06_percent": 3}}, "²⁵Mg": {"I": "5/2", "γ/2π_MHz/T": -2.608, "Q_barn": 0.199, "natural_abundance_percent": 10.0, "tests_on_radicals": {"with s-like spin": {"all_electron_a_in_HSE06_MHz": -177, "VASP's_error_percent": {"HSE06": 0, "r²SCAN": -6, "PBEsol": 0}}, "VASP's_error_in_b_in_HSE06_percent": 1}}, "²⁷Al": {"I": "5/2", "γ/2π_MHz/T": 11.103, "Q_barn": 0.1466, "natural_abundance_percent": 100.0, "tests_on_radicals": {"with s-like spin": {"all_electron_a_in_HSE06_MHz": 640, "VASP's_error_percent": {"HSE06": -1, "r²SCAN": -5, "PBEsol": 0}}, "with pure p spin": {"all_electron_a_in_HSE06_MHz": -118, "VASP's_error_percent": {"HSE06": 4, "r²SCAN": 11, "PBEsol": -4}}, "VASP's_error_in_b_in_HSE06_percent": 0}}, "¹⁴N": {"I": "1", "γ/2π_MHz/T": 3.078, "Q_barn": 0.02044, "natural_abundance_percent": 99.632, "tests_on_radicals": {"with s-like spin": {"all_electron_a_in_HSE06_MHz": 127, "VASP's_error_percent": {"HSE06": 2, "r²SCAN": 13, "PBEsol": 5}}, "with pure p spin": {"all_electron_a_in_HSE06_MHz": 26.2, "VASP's_error_percent": {"HSE06": 6, "r²SCAN": 67, "PBEsol": 22}}, "VASP's_error_in_b_in_HSE06_percent": 3}}}, "about_the_shells": "No symmetry was imposed on the runs. The approximate point group has those of the crystal's operations that keep the nearby atoms within 0.07 Å (0.2 Å in a flexible network, if its bonds match), and the main spins and their couplings within 15%, in HSE06 or on a mesh if one was run. Spins and tensors are averaged over it, since the supercell and its k-point often have less symmetry than the defect. Where they split like nuclei by more than that, the group found is too low. A shell is the nuclei of one element that lie about as far from the defect's middle and whose principal values match within about 5% of the largest, by symmetry or by chance. Its values are their mean, and its place, neighbours and axis are those of one of them. Only the defect's own atoms, those with the most spin and the most strongly coupled are given, and none that lies nearly as close to the defect's image in the next cell. The values are for one frozen structure, whose spin can be gathered on fewer atoms than ESR finds. A real centre that hops or tunnels between like distortions shows their average, and one on another of the host's sites may differ.", "approximate_point_group": "C1", "shells": [{"nucleus": "¹³C", "count": 1, "role": "the defect's own and the one with the most spin in HSE06", "place_Å": "-1.00 -0.38 -0.50", "neighbours": "1 N at 1.59 Å, 3 Al at 1.93 to 2.25 Å and 1 Mg at 2.37 Å", "spin_on_each_atom": {"HSE06": 0.661, "DD-PBE0": 0.659, "r²SCAN": 0.66, "PBEsol": 0.598, "PBEsol on the mesh": 0.599}, "spin_in_its_sphere_in_HSE06": {"s": 0.021, "p": 0.334}, "isotropic_a_MHz": {"HSE06": 63.6, "DD-PBE0": 62.4, "r²SCAN": 124, "PBEsol": 49.5, "PBEsol on the mesh": 49.2}, "core's_part_of_a_in_HSE06_MHz": -69.9, "axial_b_MHz": {"HSE06": 61.4, "DD-PBE0": 61.3, "r²SCAN": 63.3, "PBEsol": 55.2, "PBEsol on the mesh": 55.2}, "principal_values_in_HSE06_MHz": [186, 2.97, 1.55], "axis_of_b_in_HSE06": "0.59 0.81 0.00"}, {"nucleus": "²⁵Mg", "count": 1, "role": "the defect's own", "place_Å": "1.00 0.38 0.50", "from_the_nearest_atom_with_the_most_spin_Å": 2.37, "neighbours": "3 N at 1.99 to 2.05 Å and 1 C at 2.37 Å", "spin_on_each_atom": {"HSE06": 0.042, "DD-PBE0": 0.042, "r²SCAN": 0.04, "PBEsol": 0.041, "PBEsol on the mesh": 0.041}, "spin_in_its_sphere_in_HSE06": {"s": 0.002, "p": 0.007, "d": 0.003}, "isotropic_a_MHz": {"HSE06": -4.53, "DD-PBE0": -4.51, "r²SCAN": -4.26, "PBEsol": -4.14, "PBEsol on the mesh": -4.83}, "axial_b_MHz": {"HSE06": -1.57, "DD-PBE0": -1.56, "r²SCAN": -1.58, "PBEsol": -1.46, "PBEsol on the mesh": -1.46}, "principal_values_in_HSE06_MHz": [-7.66, -2.98, -2.94], "axis_of_b_in_HSE06": "0.85 0.30 0.43", "quadrupole_coupling_eQVzz/h_MHz": {"HSE06": 16.1, "DD-PBE0": 16.0, "r²SCAN": 16.0, "PBEsol": 14.9, "PBEsol on the mesh": 14.9}, "η_in_HSE06": 0.36}, {"nucleus": "²⁷Al", "count": 1, "place_Å": "-3.61 -0.60 -1.78", "from_the_nearest_atom_with_the_most_spin_Å": 2.91, "neighbours": "4 N at 1.87 to 1.96 Å", "spin_on_each_atom": {"HSE06": 0.017, "DD-PBE0": 0.017, "r²SCAN": 0.017, "PBEsol": 0.019, "PBEsol on the mesh": 0.019}, "spin_in_its_sphere_in_HSE06": {"s": 0.004, "p": 0.008, "d": 0.002}, "isotropic_a_MHz": {"HSE06": 38.5, "DD-PBE0": 38.9, "r²SCAN": 41.1, "PBEsol": 41.0, "PBEsol on the mesh": 40.8}, "axial_b_MHz": {"HSE06": 3.78, "DD-PBE0": 3.81, "r²SCAN": 3.8, "PBEsol": 4.16, "PBEsol on the mesh": 4.09}, "principal_values_in_HSE06_MHz": [46.1, 35.1, 34.3], "axis_of_b_in_HSE06": "0.92 0.38 -0.12", "quadrupole_coupling_eQVzz/h_MHz": {"HSE06": 8.57, "DD-PBE0": 8.58, "r²SCAN": 8.17, "PBEsol": 8.32, "PBEsol on the mesh": 8.25}, "η_in_HSE06": 0.36}, {"nucleus": "²⁷Al", "count": 1, "place_Å": "-0.57 -2.36 0.48", "from_the_nearest_atom_with_the_most_spin_Å": 2.25, "neighbours": "3 N at 1.85 to 1.90 Å and 1 C at 2.25 Å", "spin_on_each_atom": {"HSE06": 0.04, "DD-PBE0": 0.04, "r²SCAN": 0.036, "PBEsol": 0.04, "PBEsol on the mesh": 0.041}, "spin_in_its_sphere_in_HSE06": {"s": 0.003, "p": 0.013, "d": 0.006}, "isotropic_a_MHz": {"HSE06": 26.8, "DD-PBE0": 27.1, "r²SCAN": 27.6, "PBEsol": 31.8, "PBEsol on the mesh": 32.4}, "axial_b_MHz": {"HSE06": 6.78, "DD-PBE0": 6.78, "r²SCAN": 6.28, "PBEsol": 6.42, "PBEsol on the mesh": 6.46}, "principal_values_in_HSE06_MHz": [40.3, 20.3, 19.8], "axis_of_b_in_HSE06": "-0.19 0.89 -0.42", "quadrupole_coupling_eQVzz/h_MHz": {"HSE06": 14.5, "DD-PBE0": 14.5, "r²SCAN": 13.8, "PBEsol": 13.6, "PBEsol on the mesh": 13.7}, "η_in_HSE06": 0.45}, {"nucleus": "²⁷Al", "count": 1, "place_Å": "-2.02 2.15 -1.77", "from_the_nearest_atom_with_the_most_spin_Å": 3.0, "neighbours": "4 N at 1.87 to 1.99 Å", "spin_on_each_atom": {"HSE06": 0.011, "DD-PBE0": 0.011, "r²SCAN": 0.011, "PBEsol": 0.013, "PBEsol on the mesh": 0.013}, "spin_in_its_sphere_in_HSE06": {"s": 0.003, "p": 0.005, "d": 0.001}, "isotropic_a_MHz": {"HSE06": 24.7, "DD-PBE0": 25.0, "r²SCAN": 26.6, "PBEsol": 26.8, "PBEsol on the mesh": 27.0}, "axial_b_MHz": {"HSE06": 2.63, "DD-PBE0": 2.65, "r²SCAN": 2.63, "PBEsol": 2.93, "PBEsol on the mesh": 2.99}, "principal_values_in_HSE06_MHz": [29.9, 22.4, 21.7], "axis_of_b_in_HSE06": "-0.21 0.98 0.04", "quadrupole_coupling_eQVzz/h_MHz": {"HSE06": 9.21, "DD-PBE0": 9.21, "r²SCAN": 8.79, "PBEsol": 8.95, "PBEsol on the mesh": 8.93}, "η_in_HSE06": 0.51}, {"nucleus": "²⁷Al", "count": 1, "place_Å": "-2.28 0.48 0.68", "from_the_nearest_atom_with_the_most_spin_Å": 1.93, "neighbours": "3 N at 1.86 to 1.88 Å and 1 C at 1.93 Å", "spin_on_each_atom": {"HSE06": 0.006, "DD-PBE0": 0.006, "r²SCAN": 0.004, "PBEsol": 0.008, "PBEsol on the mesh": 0.008}, "spin_in_its_sphere_in_HSE06": {"s": -0.003, "p": -0.004, "d": 0.004}, "isotropic_a_MHz": {"HSE06": -25.1, "DD-PBE0": -24.9, "r²SCAN": -27.7, "PBEsol": -20.4, "PBEsol on the mesh": -20.2}, "axial_b_MHz": {"HSE06": -0.46, "DD-PBE0": -0.46, "r²SCAN": -0.45, "PBEsol": -0.45, "PBEsol on the mesh": -0.47}, "principal_values_in_HSE06_MHz": [-26.0, -24.9, -24.3], "axis_of_b_in_HSE06": "0.71 -0.61 0.36", "quadrupole_coupling_eQVzz/h_MHz": {"HSE06": 5.61, "DD-PBE0": 5.61, "r²SCAN": 5.28, "PBEsol": 5.44, "PBEsol on the mesh": 5.44}, "η_in_HSE06": 0.25}, {"nucleus": "¹⁴N", "count": 1, "place_Å": "-1.81 0.16 -1.76", "from_the_nearest_atom_with_the_most_spin_Å": 1.59, "neighbours": "1 C at 1.59 Å and 3 Al at 1.83 to 1.99 Å", "spin_on_each_atom": {"HSE06": 0.082, "DD-PBE0": 0.083, "r²SCAN": 0.084, "PBEsol": 0.094, "PBEsol on the mesh": 0.095}, "spin_in_its_sphere_in_HSE06": {"s": 0.002, "p": 0.051}, "isotropic_a_MHz": {"HSE06": 2.1, "DD-PBE0": 1.92, "r²SCAN": 6.99, "PBEsol": 0.74, "PBEsol on the mesh": 0.7}, "core's_part_of_a_in_HSE06_MHz": -4.18, "axial_b_MHz": {"HSE06": 5.06, "DD-PBE0": 5.07, "r²SCAN": 4.91, "PBEsol": 5.27, "PBEsol on the mesh": 5.33}, "principal_values_in_HSE06_MHz": [12.2, -3.38, -2.55], "axis_of_b_in_HSE06": "0.63 0.77 0.12", "quadrupole_coupling_eQVzz/h_MHz": {"HSE06": 4.34, "DD-PBE0": 4.34, "r²SCAN": 4.43, "PBEsol": 4.01, "PBEsol on the mesh": 3.99}, "η_in_HSE06": 0.29}, {"nucleus": "¹⁴N", "count": 1, "place_Å": "-2.10 -3.23 -0.06", "from_the_nearest_atom_with_the_most_spin_Å": 3.09, "neighbours": "4 Al at 1.85 to 1.90 Å", "spin_on_each_atom": {"HSE06": 0.041, "DD-PBE0": 0.041, "r²SCAN": 0.043, "PBEsol": 0.046, "PBEsol on the mesh": 0.046}, "spin_in_its_sphere_in_HSE06": {"s": 0.003, "p": 0.028}, "isotropic_a_MHz": {"HSE06": 7.23, "DD-PBE0": 7.18, "r²SCAN": 8.31, "PBEsol": 6.26, "PBEsol on the mesh": 6.58}, "core's_part_of_a_in_HSE06_MHz": -2.06, "axial_b_MHz": {"HSE06": 2.24, "DD-PBE0": 2.25, "r²SCAN": 2.4, "PBEsol": 2.43, "PBEsol on the mesh": 2.41}, "principal_values_in_HSE06_MHz": [11.7, 5.0, 4.97], "axis_of_b_in_HSE06": "0.39 0.92 -0.08", "quadrupole_coupling_eQVzz/h_MHz": {"HSE06": -0.33, "DD-PBE0": -0.33, "r²SCAN": -0.35, "PBEsol": -0.34, "PBEsol on the mesh": -0.33}, "η_in_HSE06": 0.52}], "agreement_between_methods": {"about": "Each is against HSE06. The overlap is 1 − Σ|s − s′|/Σ(|s| + |s′|) over all atoms, and is 1 where their spins are the same. The counts and the mean are over the shells above that have a principal value of 5 MHz or more in HSE06, and the mean is of the changes' sizes, in the principal value whose axis lies nearest to that of HSE06's largest. DD-PBE0 has nearly HSE06's share of exact exchange in this host, so their agreement is little test.", "DD-PBE0": {"overlap_of_the_atoms'_spins": 1.0, "shells_with_the_same_sign_of_a": "8 of 8", "same_strongest_shell": true, "mean_change_in_the_largest_principal_value_percent": 1}, "r²SCAN": {"overlap_of_the_atoms'_spins": 0.98, "shells_with_the_same_sign_of_a": "8 of 8", "same_strongest_shell": true, "mean_change_in_the_largest_principal_value_percent": 14}, "PBEsol": {"overlap_of_the_atoms'_spins": 0.94, "shells_with_the_same_sign_of_a": "8 of 8", "same_strongest_shell": true, "mean_change_in_the_largest_principal_value_percent": 10}}, "host_crystal": {"space_group": "P6_3mc", "primitive_cell_Å": ["3.1071 0.0000 0.0000", "-1.5536 2.6908 0.0000", "0.0000 0.0000 4.9789"], "supercell_matrix": [[-4, 0, 0], [1, -2, 2], [2, 5, 0]], "nearest_image_Å": 12.4}, "run_times": ["a rough start in PBEsol or PBEsol+U, an HSE06 relaxation, and the couplings in HSE06 and then in the three other methods, and in PBEsol on a mesh, in VASP (160 atoms): 3,371 s on 16 vCPUs (AMD EPYC).", "a rough start in PBEsol or PBEsol+U and an HSE06 relaxation of the other state, in VASP (160 atoms): 1,650 s on 16 vCPUs (AMD EPYC)."]}